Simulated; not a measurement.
{"formula": "MnSO4", "space_group": "Cmcm", "property": "lattice thermal conductivity", "of": {"temperature_K": 300}, "method": {"name": "the phonons' Boltzmann equation with three-phonon, four-phonon and isotope scattering but none by spins, and wave-like tunnelling between branches, on forces from r²SCAN+U", "program": "The DFT code, phono3py 4.13 and FourPhonon 1.3, with our own scripts for the force constants", "known_error": "In our test of r²SCAN near 300 K on 44 crystals that are bonded in three dimensions, it lay typically 13% above single crystals' measured values and 50% above polycrystals', and one in ten was off by a factor of 2. None of those was a metal or a magnet, or held hydrogen."}, "notes": ["The conductivity is a mean over directions, for the perfect lattice as it is at 0 K, whether or not that survives to this temperature.", "The force constants were fitted to the forces in 118 randomly displaced supercells, with Born charges found by perturbation theory with PBEsol+U, on the crystal as relaxed in that, with a U of 3.9 eV on Mn.", "The forces are those of the antiferromagnetic state that was calculated, at 0 K. Heat that the spins carry is left out, and so is their scattering of phonons. That scattering would lower the lattice's part, above all where the spins are disordered. In our test at 300 K, MnF₂, MnO and MnTe, and NiO and Fe₂O₃ with a U, came out at 0.7 to 1.4 times their measured conductivities, but Cr₂O₃ at 3.4 times.", "The strongest bonds set the cubic forces' share, which says little of a loosely held atom.", "The carriers' medians are weighted by the heat that each mode carries, and that of the free path needn't be the product of the other two. These medians follow whichever modes still carry the heat, so more scattering can raise them.", "Branches are counted from the lowest at each wavevector.", "The phonons' mesh has 630 wavevectors, and a listed mode's share of the heat is that of all its equivalent wavevectors together. The modes nearest Γ also stand for the longer waves that the mesh misses, so their shares, and those of the lowest frequencies, depend on the mesh.", "Tunnelling between branches is in the conductivity, and is left out of the shares of the heat and of the medians.", "The grains' walls are taken to scatter every phonon. The values by axis within one grain have the bulk crystal's tunnelling.", "An element's sites are numbered in the order in which the structure lists them.", "The heat capacity and the diffusivity too are the vibrations' alone.", "Wavevectors q are in the reciprocal axes of the conventional cell. After ≡ comes the shortest equivalent one.", "The remaining notes are on the crystal's structure and ground state.", "In our tests on oxides of divalent Mn or Ni, the gap in r²SCAN with a U was mostly too narrow, by up to 1.8 eV.", "r²SCAN+U can choose the wrong magnetic order, or give one to a crystal that really has none."], "caution": "The crystal's structure or ground state is in some doubt; see the notes after the results.", "structure": {"cell": {"a": 5.285, "b": 8.078, "c": 6.826}, "sites": [["Mn", "4a", 0, 0, 0], ["S", "4c", 0, 0.3536, 0.25], ["O", "8f", 0, 0.2544, 0.0709], ["O", "8g", 0.2302, 0.4622, 0.25]], "relaxed_in": "r²SCAN+U (U = 1.7 eV on Mn)", "starting_structure": "a measured one from the Crystallography Open Database"}, "values": {"conductivity_W_per_m_K": 3.9, "conductivity_by_axis_W_per_m_K": {"a": 5.0, "b": 3.1, "c": 3.6}, "isotopically_pure_conductivity_W_per_m_K": 3.9, "conductivity_in_100_nm_grains_W_per_m_K": 3.2, "conductivity_by_axis_within_one_100_nm_grain_W_per_m_K": {"a": 4.1, "b": 2.4, "c": 3.0}, "frequency_below_which_heat_is_carried_in_100_nm_grains_cm-1": {"50%": 88, "90%": 197}, "percent_of_heat_by_the_lowest_three_branches_in_100_nm_grains": 62, "lattice_thermal_diffusivity_mm2_per_s": 1.7, "isochoric_heat_capacity_MJ_per_m3_K": 2.26, "heat_carriers": {"median_free_path_nm": 10, "median_speed_km_per_s": 2.9, "median_lifetime_ps": 3.5, "percent_of_heat_capacity_that_carries_half_the_heat": 2.1}, "frequency_below_which_heat_is_carried_cm-1": {"50%": 76, "90%": 178}, "percent_of_heat_by_frequency_cm-1": {"0 to 25": 5, "25 to 50": 26, "50 to 75": 19, "75 to 100": 16, "100 to 125": 11, "125 to 150": 7, "150 to 175": 6, "175 to 200": 3, "200 to 225": 2, "225 to 250": 1, "over 250": 4}, "percent_of_heat_by_branch": {"1": 26, "2": 20, "3": 23, "4": 5, "5": 4, "6": 3, "7 to 36": 20}, "modes_that_carry_the_most_heat": [{"branch": 3, "at": "q = (0, 1/5, 0)", "equivalent_wavevectors": 2, "frequency_cm-1": 44, "speed_km_per_s": 5.3, "lifetime_ps": 23, "percent_of_heat": 3.4}, {"branch": 1, "at": "q = (1/9, 0, 1/7)", "equivalent_wavevectors": 4, "frequency_cm-1": 30, "speed_km_per_s": 2.9, "lifetime_ps": 36, "percent_of_heat": 2.4}, {"branch": 1, "at": "q = (1/9, 0, 0)", "equivalent_wavevectors": 2, "frequency_cm-1": 20, "speed_km_per_s": 2.9, "lifetime_ps": 58, "percent_of_heat": 2.1}, {"branch": 3, "at": "q = (0, 0, 1/7)", "equivalent_wavevectors": 2, "frequency_cm-1": 36, "speed_km_per_s": 5.0, "lifetime_ps": 20, "percent_of_heat": 2.1}, {"branch": 3, "at": "q = (1/9, 0, 0)", "equivalent_wavevectors": 2, "frequency_cm-1": 49, "speed_km_per_s": 6.8, "lifetime_ps": 10, "percent_of_heat": 2.0}, {"branch": 1, "at": "q = (1/9, 1/5, 0)", "equivalent_wavevectors": 4, "frequency_cm-1": 36, "speed_km_per_s": 3.2, "lifetime_ps": 23, "percent_of_heat": 2.0}, {"branch": 1, "at": "q = (1/9, 1/5, 1/7)", "equivalent_wavevectors": 8, "frequency_cm-1": 38, "speed_km_per_s": 3.1, "lifetime_ps": 13, "percent_of_heat": 1.8}, {"branch": 3, "at": "q = (1/9, 1/5, 0)", "equivalent_wavevectors": 4, "frequency_cm-1": 63, "speed_km_per_s": 6.0, "lifetime_ps": 5.7, "percent_of_heat": 1.7}], "heat_capacity_weighted_anharmonic_linewidth_percent_of_frequency": 2.8, "cubic_forces_at_classical_thermal_displacements_percent_of_harmonic": 12, "four_phonon_percent_of_heat_carrying_phonons_scattering": 14, "tunnelling_percent_of_conductivity": 8}, "ground_state": {"method": "r²SCAN+U", "program": "dft", "energy_above_hull_meV_per_atom": 0, "magnetic_order": "antiferromagnetic"}, "notes_on_the_results": {"notes": ["The conductivity would be 18% higher without four-phonon scattering, and unchanged in the relaxation-time approximation.", "Our own correction for the longest sound waves, which phono3py's mesh samples poorly, gives 11% of the conductivity.", "Tunnelling isn't calculated again for the mean values without four-phonon scattering, with one isotope of each element and in grains, but is held at 0.33 W/(m K).", "By the fitted force constants, the lowest optical mode at Γ is 98 cm⁻¹, with 83% of its kinetic energy on O (41% on O2 and 41% on O1) and 16% on Mn; and the lowest mode of the waves that double the cell, at the zone-boundary point q = (1, 0, 0) ≡ (0, 1, 0), is 60 cm⁻¹, moving the atoms mostly along a, with 56% of its kinetic energy on Mn, 34% on O (33% on O2) and 10% on S.", "A separate calculation of its harmonic spectrum, by frozen waves, found no imaginary mode at its own wavevectors.", "The remaining notes are on the crystal's structure and ground state.", "In rougher runs, whose k-points may differ, another magnetic order has nearly the lowest one's energy, and a gap in r²SCAN+U that is about 0.6 eV narrower."]}, "run_times": {"this_property": ["Drawing of randomly displaced supercells: 2 s on 4 vCPUs (AMD EPYC).", "r²SCAN+U single point, 116 runs (spin-polarised): from 11 s (36 atoms, 6 k-points) to 2.2 min (60 atoms, 4 k-points) on 4 vCPUs, summing to 68 min.", "r²SCAN+U single point, 6 runs (spin-polarised): from 10 s (48 atoms, 2×2×2 k-mesh) to 21 s (60 atoms, 2×2×2 k-mesh) on 16 vCPUs, summing to 86 s.", "PBEsol+U single point, 2 runs (12 atoms, spin-polarised): 11 s (60 k-points) and 25 s (288 k-points) on 4 vCPUs (Intel Xeon Platinum 8488C).", "PBEsol+U relaxation (12 atoms, 60 k-points, spin-polarised, 6 steps): 9 s on 4 vCPUs (AMD EPYC 9R45).", "PBEsol+U single point with band energies, 2 runs (12 atoms, 288 k-points, spin-polarised): 25 s (bands at 48 k-points) and 35 s (bands at 125 k-points) on 4 vCPUs (Intel Xeon 6975P-C).", "PBEsol+U DFPT permittivity and Born charges with their ground state (12 atoms, 60 k-points, spin-polarised): 2.5 min on 4 vCPUs (Intel Xeon Platinum 8375C).", "phono3py and FourPhonon, phonon Boltzmann transport with three-phonon scattering and randomly sampled four-phonon processes, after a fit of force constants to given forces (12 atoms, 630 three-phonon q-points): 2.8 min on 16 vCPUs (Intel Xeon).", "Together these used 6.0 vCPU-hours."]}}